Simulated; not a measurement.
{"formula": "Ho2Te5O13", "space_group": "P-1", "property": "electric field gradients and quadrupole couplings", "method": {"name": "r²SCAN+rVV10", "program": "our DFT code", "known_error": "In our tests on 74 crystals, 83 quadrupole couplings of various elements lay typically 10% from the measured ones, and within 25% four times in five, though small ones can be far off."}, "notes": ["The gradients are for atoms at rest. Vzz is the tensor's principal value of largest size. A coupling is the size of eQVzz/h, for the isotope's tabulated quadrupole moment Q (Stone, IAEA, INDC(NDS)-0833, 2021). A site's number counts its element's sites in the structure's order.", "Spin–orbit coupling is left out, which can move the gradients at and beside Te. In our tests it moved some heavy elements' by next to nothing, and Bi's in Bi₂Se₃ by over half.", "Any hyperfine field from the 4f moments of Ho is left out.", "The remaining notes are on the crystal's structure and ground state.", "Ho is calculated as trivalent, with its 4f electrons held in the core, so their moment and levels are left out. Its PAW file is pslibrary's, regenerated with an added f projector that was set by agreement with VASP.", "The gap in r²SCAN+rVV10 is usually too narrow, but the 4f levels that are left out, above all Pr's and Tb's, can really lie inside a wide gap, and make the real one narrower still.", "The ground state's values with spin–orbit coupling are our DFT code's without it, plus the changes that VASP finds in r²SCAN, since our DFT code can't add it with our PAW files that hold 4f electrons in the core."], "structure": {"cell": {"a": 6.902, "b": 8.561, "c": 10.459, "alpha": 88.79, "beta": 86.68, "gamma": 74.96}, "sites": [["Ho", "2i", 0.0028, 0.2648, 0.2634], ["Ho", "2i", 0.4477, 0.4714, 0.3203], ["Te", "2i", 0.1248, 0.3468, 0.6065], ["Te", "2i", 0.1565, 0.8056, 0.1355], ["Te", "2i", 0.2737, 0.395, 0.9813], ["Te", "2i", 0.2916, 0.8808, 0.4706], ["Te", "2i", 0.4332, 0.9043, 0.8036], ["O", "2i", 0.0452, 0.35, 0.0637], ["O", "2i", 0.0599, 0.8196, 0.533], ["O", "2i", 0.0616, 0.0177, 0.1924], ["O", "2i", 0.0629, 0.2682, 0.7804], ["O", "2i", 0.1229, 0.4903, 0.394], ["O", "2i", 0.2359, 0.4959, 0.6844], ["O", "2i", 0.3113, 0.7342, 0.7907], ["O", "2i", 0.3317, 0.7411, 0.269], ["O", "2i", 0.3324, 0.2241, 0.2779], ["O", "2i", 0.3359, 0.5138, 0.1151], ["O", "2i", 0.3422, 0.9841, 0.6246], ["O", "2i", 0.4602, 0.1925, 0.0173], ["O", "2i", 0.4656, 0.6726, 0.4969]], "relaxed_in": "r²SCAN+rVV10", "starting_structure": "a measured one from the Crystallography Open Database"}, "values": {"sites": {"Ho1": {"Vzz_1e21_V_per_m2": null}, "Ho2": {"Vzz_1e21_V_per_m2": null}, "Te1": {"Vzz_1e21_V_per_m2": -50.4, "asymmetry": 0.42}, "Te2": {"Vzz_1e21_V_per_m2": -49.5, "asymmetry": 0.4}, "Te3": {"Vzz_1e21_V_per_m2": -49.8, "asymmetry": 0.13}, "Te4": {"Vzz_1e21_V_per_m2": -48.3, "asymmetry": 0.19}, "Te5": {"Vzz_1e21_V_per_m2": -52.7, "asymmetry": 0.37}, "O1": {"Vzz_1e21_V_per_m2": 10.6, "asymmetry": 0.01, "Vzz_axis": "towards a neighbouring Te", "isotope": "17O", "quadrupole_coupling_size_MHz": 6.54, "highest_NQR_line_MHz": 1.96}, "O2": {"Vzz_1e21_V_per_m2": 10.4, "asymmetry": 0.32, "Vzz_axis": "towards a neighbouring Te", "isotope": "17O", "quadrupole_coupling_size_MHz": 6.46, "highest_NQR_line_MHz": 1.9}, "O3": {"Vzz_1e21_V_per_m2": 8.66, "asymmetry": 0.31, "Vzz_axis": "towards a neighbouring Te", "isotope": "17O", "quadrupole_coupling_size_MHz": 5.36, "highest_NQR_line_MHz": 1.58}, "O4": {"Vzz_1e21_V_per_m2": 13.1, "asymmetry": 0.58, "Vzz_axis": "at 24° to its shortest bond (to Te)", "isotope": "17O", "quadrupole_coupling_size_MHz": 8.1, "highest_NQR_line_MHz": 2.3}, "O5": {"Vzz_1e21_V_per_m2": 10.0, "asymmetry": 0.2, "Vzz_axis": "towards a neighbouring Te", "isotope": "17O", "quadrupole_coupling_size_MHz": 6.22, "highest_NQR_line_MHz": 1.85}, "O6": {"Vzz_1e21_V_per_m2": 9.36, "asymmetry": 0.11, "Vzz_axis": "towards a neighbouring Te", "isotope": "17O", "quadrupole_coupling_size_MHz": 5.8, "highest_NQR_line_MHz": 1.73}, "O7": {"Vzz_1e21_V_per_m2": 11.1, "asymmetry": 0.19, "Vzz_axis": "towards a neighbouring Te", "isotope": "17O", "quadrupole_coupling_size_MHz": 6.84, "highest_NQR_line_MHz": 2.04}, "O8": {"Vzz_1e21_V_per_m2": 10.4, "asymmetry": 0.2, "Vzz_axis": "towards a neighbouring Te", "isotope": "17O", "quadrupole_coupling_size_MHz": 6.43, "highest_NQR_line_MHz": 1.91}, "O9": {"Vzz_1e21_V_per_m2": 11.2, "asymmetry": 0.29, "Vzz_axis": "towards a neighbouring Te", "isotope": "17O", "quadrupole_coupling_size_MHz": 6.95, "highest_NQR_line_MHz": 2.05}, "O10": {"Vzz_1e21_V_per_m2": 9.8, "asymmetry": 0.25, "Vzz_axis": "towards a neighbouring Te", "isotope": "17O", "quadrupole_coupling_size_MHz": 6.07, "highest_NQR_line_MHz": 1.8}, "O11": {"Vzz_1e21_V_per_m2": 10.5, "asymmetry": 0.37, "Vzz_axis": "at 14° to its shortest bond (to Te)", "isotope": "17O", "quadrupole_coupling_size_MHz": 6.48, "highest_NQR_line_MHz": 1.89}, "O12": {"Vzz_1e21_V_per_m2": 10.7, "asymmetry": 0.36, "Vzz_axis": "at 15° to its shortest bond (to Te)", "isotope": "17O", "quadrupole_coupling_size_MHz": 6.61, "highest_NQR_line_MHz": 1.94}, "O13": {"Vzz_1e21_V_per_m2": 11.0, "asymmetry": 0.07, "Vzz_axis": "towards a neighbouring Te", "isotope": "17O", "quadrupole_coupling_size_MHz": 6.83, "highest_NQR_line_MHz": 2.05}}}, "ground_state": {"method": "r²SCAN+rVV10", "program": "our DFT code", "energy_above_hull_meV_per_atom": 6, "magnetic_order_without_4f_moments": "none"}, "notes_on_the_results": {"notes": ["In 10²¹ V/m², Vzz comes out as −13.0 (asymmetry 0.65) at Ho1 and −12.0 (asymmetry 0.72) at Ho2. That isn't given as a value, since the 4f electrons are frozen as a round shell, which leaves out their own gradient.", "By Löwdin's projections, O4's p orbital along the axis of Vzz holds 1.44 electrons, and the two across it 1.81 each on average; O7's p orbital along the axis of Vzz holds 1.47 electrons, and the two across it 1.78 each on average; O9's p orbital along the axis of Vzz holds 1.47 electrons, and the two across it 1.78 each on average. These counts move charge from anions to cations, so they compare only between sites with like neighbours, and to about 0.03 electron. In our tests such counts followed large changes of a gradient, but not always those of about 10%."]}, "run_times": {"this_property": ["Our DFT code, r²SCAN+rVV10 single point with electric field gradients (40 atoms, 72 k-points): 44 s on 16 vCPUs (AMD EPYC).", "Our DFT code, r²SCAN+rVV10 single point (40 atoms, 72 k-points): 62 s on 16 vCPUs (AMD EPYC).", "Together these used 28 vCPU-minutes."]}}